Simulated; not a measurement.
{"formula": "MgPt4Al3", "space_group": "Pmma", "property": "Bader charges", "method": {"name": "r²SCAN, with Bader's analysis of the density", "program": "our DFT code", "known_error": "In our tests on over 100 crystals, our DFT code's and VASP's mean charges of an element differed by 0.01 e in the median, and by about 0.3 e at most, in perchlorates, where our DFT code's match a calculation with all the electrons."}, "notes": ["Sites are numbered by element in the order of the structure's list, and are given only where an element's atoms differ by 0.05 e or more.", "A Bader charge is not an oxidation state: in a salt it's usually smaller, and in an alloy it also counts how the atoms share the space.", "Our own script averages the atoms' charges, and gives any maximum of the density on a bond between two like atoms of a non-metal or metalloid to those atoms.", "Electrons between the atoms, as in an electride, count as an atom's unless the density has a maximum there.", "The values leave out spin–orbit coupling."], "values": {"mean_charges_e": {"Mg": 1.64, "Pt": -1.98, "Al": 2.09}, "charges_of_unlike_sites_e": {"Al1": 2.09, "Al2": 2.04, "Al3": 2.12}, "mean_basin_volumes_Å3": {"Mg": 4.8, "Pt": 23.9, "Al": 5.4}}, "structure": {"cell": {"a": 8.998, "b": 5.695, "c": 4.557}, "sites": [["Mg", "2a", 0, 0, 0], ["Pt", "4h", 0, 0.2547, 0.5], ["Pt", "4k", 0.25, 0.2555, 0.07], ["Al", "2b", 0, 0.5, 0], ["Al", "2e", 0.25, 0, 0.5616], ["Al", "2f", 0.25, 0.5, 0.5694]], "relaxed_in": "r²SCAN", "starting_structure": "a calculated one from the Alexandria database"}, "ground_state": {"method": "r²SCAN", "program": "our DFT code", "energy_above_hull_meV_per_atom": 66, "magnetic_order": "none"}, "run_times": {"this_property": ["Our DFT code, r²SCAN single point with Bader charges (16 atoms, 378 k-points): 16 s on 16 vCPUs (AMD EPYC)."]}}